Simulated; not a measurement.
{"layers_of": "N", "formula": "N", "series": "Only the coverage changes.", "face": "IrSi(011)", "about": "Part of a network of reactions for the thermal atomic layer deposition of IrSi on itself. The slab was cut from the crystal at rev-vdW-DF2's lattice (a = 5.556, b = 3.295, c = 6.265 Å), and is 7.4 Å thick, with its lowest 50% of atoms held and Si outermost. In rev-vdW-DF2 it had the lowest surface energy, by only 1 to 3%, of 38 endings of 9 low-index faces that aren't polar, each in its smallest cell, at chemical potentials midway between those of the film's equilibria with its two neighbouring solids. In rev-vdW-DF2's tests of this slab with Cl, CO and an adatom, a finer k-mesh than the energies' moved an energy of adsorption by up to 0.03 eV (1.6%), and more held layers by 0.07 eV (4.1%), where the percentages are of those energies' mean size.", "method": "Plane-wave PAW DFT in our DFT code. rev-vdW-DF2 made the structures and vibrations, from starts that learned potentials proposed, and r²SCAN+rVV10, optB88-vdW and RPBE are single points on those structures. optB88-vdW is close kin to rev-vdW-DF2, so their agreement shows little. RPBE has no dispersion, so it binds large fragments too weakly, to the slab and to each other. A star marks what is adsorbed. Energies are electronic, with no zero-point energy unless they say so. PET-MAD ran with D3 dispersion. The slab is Ir48Si48, with its lowest 48 atoms held, in a cell of 1.57 nm² by 22.5 Å, with a dipole correction. Its k-mesh is 2×2 shifted for structures and 2×2 shifted for energies, which are extrapolated from a Gaussian smearing of 0.2 eV. Each energy had a search for lower electronic states. rev-vdW-DF2's also tested for a magnet, and the other methods have spin only where it found one. Each layer is the lowest that was found with every copy whole and touching the slab, and with no atom of the slab over about 1.8 Å from its site. It has to repeat with the cell, so an order that doesn't fit is missed. Copies may not come within bonding distance, of about 1.25 single bonds, except by metal, Si or B atoms, or as bare P. Nothing here tests a layer against breaking up, or against a compound of the film.", "known_errors": ["Against 9 binding energies of H, O and small molecules on Ru, Rh and Ir, derived from measurements, the mean absolute error was 0.33 eV (29% of the mean size) in rev-vdW-DF2, 0.49 (43%) in r²SCAN+rVV10, 0.33 (29%) in optB88-vdW and 0.29 (25%) in RPBE. In rev-vdW-DF2, all of them were too strong. RPBE's error is mostly that of NH₃ and two alkanes, which it binds too weakly or not at all. In rev-vdW-DF2, 7 differences between them of over 0.2 eV (0.61 on average) were 25% off, and 100% had the right sign. So rev-vdW-DF2 missed our pass mark (0.2 eV and 25%, with differences under 50% off and 85% right in sign). Trends between faces are barely tested. No measured case had a halogen, a precursor or a large ligand, or was on Mo or a compound.", "Against the 7 densest layers seen in vacuum on Ru and Rh, the mean absolute error was 0.10 of a layer (17% of the mean size) in rev-vdW-DF2, 0.14 (23%) in r²SCAN+rVV10, 0.10 (17%) in optB88-vdW and 0.08 (14%) in RPBE. Ours end where one more molecule binds by under 30 kT, partly at assumed temperatures, and Cl's and Br's were 56% and 31% too dense in rev-vdW-DF2, though slow sticking may limit the measured ones. Against 2 measured falls of binding with coverage on Ru, the mean absolute error was 0.18 eV (41% of the mean size) in rev-vdW-DF2, 0.15 (34%) in r²SCAN+rVV10, 0.18 (40%) in optB88-vdW and 0.07 (16%) in RPBE. So rev-vdW-DF2 met our pass mark (20% in the layers, and 0.2 eV and 50% in the falls). No measured case was of a large ligand, or on Mo or a compound.", "For 42 random fragments and faces, a search twice as long from another seed differed by 0.010 eV a copy on average over 216 counts (4% of their mean change with coverage), and 0.24 at worst, where no atom of the slab had moved by over 0.8 Å. Where one had, it was 0.037 eV a copy on average over 69 counts (11% of their mean change with coverage), and 0.23 at worst.", "In 54 random cases with no spin in the narrower cells, VASP's r²SCAN+rVV10 gave the changes in a copy's mean energy with coverage within 0.011 eV of this program's on average (2.4% of their mean size), and 0.05 eV at worst."], "search": "At each count the learned potential PET-MAD began 64 to 96 relaxations, of ordered and random arrangements and of changes to the lowest. Another learned potential also ranked the lowest, with short anneals. DFT relaxed up to 4 of each count, and a lower one may exist.", "reaction": "½ N2(g) → N*", "how_to_read": "A further copy's energy is the mean for those added since the row before. Structures have z from the clean slab's highest atom. Only the last listed copy vibrates, with everything else still, and it needn't be a typical one.", "clean_face_in_rev-vdW-DF2": {"sides_Å": [[13.18, 0.0], [-5.57, 11.94]], "repeats_of_its_smallest_cell": 4, "work_function_eV": 4.95, "highest_atoms_Å": "Si 3.93 8.14 -1.54; Si -0.75 11.13 -1.54; Si 8.62 5.16 -1.54; Si 0.13 2.17 -1.54; Si 5.28 11.49 -1.54; Si 6.16 2.53 -1.54; Si -3.21 8.50 -1.54; Si 1.47 5.52 -1.54; Ir 6.87 0.32 -0.82; Ir 2.18 3.30 -0.82; Ir 5.99 9.27 -0.82; Ir -2.50 6.29 -0.82; Ir 1.63 7.85 -0.82; Ir -3.06 10.84 -0.82; Ir 6.31 4.87 -0.82; Ir 11.00 1.88 -0.82; Ir 7.51 11.87 -0.60; Ir 8.39 2.92 -0.60; Ir -0.98 8.88 -0.60; Ir 3.71 5.90 -0.60; Ir 3.34 10.33 -0.60; Ir 4.22 1.38 -0.60; Ir 8.02 7.35 -0.60; Ir -0.47 4.36 -0.60; Si 1.00 10.04 0.00; Si 1.89 1.09 0.00; Si 5.69 7.06 0.00; Si 10.38 4.07 0.00; Si 9.12 0.68 0.00; Si 4.43 3.66 0.00; Si 8.24 9.63 0.00; Si -0.25 6.65 0.00"}, "layers": [{"copies": 1, "per_nm²": 0.6, "each_further_copy_eV": {"rev-vdW-DF2": 0.71, "r²SCAN+rVV10": 0.74, "optB88-vdW": 0.7, "RPBE": 1.12, "range": "0.42 eV, 51% of their mean size (0.04 eV without RPBE)", "signs": "agree"}, "in_rev-vdW-DF2": {"copies_by_their_bonds": {"N to 2 Ir and 1 Si": 1}, "bonds_to_the_slab_Å": {"N–Ir": "2.01 to 2.03", "N–Si": "1.75"}, "mean_bader_charge_e": -1.28, "work_function_eV": 5.0, "largest_move_of_a_slab_atom_Å": 0.6, "the_last_copy's_wavenumbers_cm-1": "438 452 599", "structure_Å": "N 7.96 1.26 0.61"}}, {"copies": 4, "per_nm²": 2.5, "mean_of_all_copies_eV": {"rev-vdW-DF2": 0.73, "r²SCAN+rVV10": 0.66, "optB88-vdW": 0.73, "RPBE": 1.12}, "in_rev-vdW-DF2": {"copies_by_their_bonds": {"N to 1 Ir and 2 Si": 3, "N to 2 Ir and 1 Si": 1}, "bonds_to_the_slab_Å": {"N–Ir": "2.03 to 2.25", "N–Si": "1.72 to 1.79"}, "to_the_nearest_other_copy_Å": "3.10 to 3.15", "mean_bader_charge_e": -1.66, "work_function_eV": 5.24, "largest_move_of_a_slab_atom_Å": 1.18, "the_last_copy_is_bonded": "N to 1 Ir and 2 Si", "the_last_copy's_wavenumbers_cm-1": "264 461 643", "structure_Å": "N 9.93 3.12 0.66; N -0.81 5.05 1.13; N 4.42 6.90 0.87; N 7.35 7.89 0.95"}}, {"copies": 8, "per_nm²": 5.1, "mean_of_all_copies_eV": {"rev-vdW-DF2": 0.65, "r²SCAN+rVV10": 0.61, "optB88-vdW": 0.63, "RPBE": 1.02}, "in_rev-vdW-DF2": {"copies_by_their_bonds": {"N to 2 Ir and 1 Si": 4, "N to 1 Ir and 2 Si": 4}, "bonds_to_the_slab_Å": {"N–Ir": "1.99 to 2.32", "N–Si": "1.72 to 1.78"}, "to_the_nearest_other_copy_Å": "3.05 to 3.15", "mean_bader_charge_e": -1.54, "work_function_eV": 5.47, "largest_move_of_a_slab_atom_Å": 1.11, "the_last_copy_is_bonded": "N to 1 Ir and 2 Si", "the_last_copy's_wavenumbers_cm-1": "252 455 650", "structure_Å": "N 9.74 3.06 0.82; N -0.90 4.88 1.15; N 2.76 10.84 1.26; N 0.26 9.00 0.71; N -0.58 1.00 0.95; N 2.38 0.43 0.47; N 4.34 6.90 0.84; N 7.27 7.88 0.95"}}, {"copies": 12, "per_nm²": 7.6, "mean_of_all_copies_eV": {"rev-vdW-DF2": 0.61, "r²SCAN+rVV10": 0.54, "optB88-vdW": 0.59, "RPBE": 1.03}, "in_rev-vdW-DF2": {"copies_by_their_bonds": {"N to 1 Ir and 2 Si": 7, "N to 2 Ir and 1 Si": 2, "N to 2 Ir and 2 Si": 2, "N to 2 Si": 1}, "bonds_to_the_slab_Å": {"N–Ir": "1.96 to 2.45", "N–Si": "1.71 to 1.87"}, "to_the_nearest_other_copy_Å": "2.78 to 3.18", "mean_bader_charge_e": -1.7, "work_function_eV": 5.57, "largest_move_of_a_slab_atom_Å": 1.4, "the_last_copy_is_bonded": "N to 1 Ir and 2 Si", "the_last_copy's_wavenumbers_cm-1": "304 477 810", "structure_Å": "N 3.78 2.07 1.08; N 8.97 3.98 0.68; N -2.31 6.16 1.20; N -4.21 9.20 0.17; N 1.28 0.11 0.59; N 0.34 5.82 0.02; N 2.37 10.43 1.53; N 9.48 1.17 0.58; N 0.00 8.51 0.62; N 5.77 4.36 1.23; N 4.24 6.68 0.81; N 7.15 7.15 1.20"}}, {"copies": 16, "per_nm²": 10.2, "mean_of_all_copies_eV": {"rev-vdW-DF2": 0.64, "r²SCAN+rVV10": 0.56, "optB88-vdW": 0.61, "RPBE": 1.08}, "in_rev-vdW-DF2": {"copies_by_their_bonds": {"N to 1 Ir and 2 Si": 8, "N to 2 Ir and 2 Si": 5, "N to 2 Ir and 1 Si": 2, "N to 2 Si": 1}, "bonds_to_the_slab_Å": {"N–Ir": "2.00 to 2.34", "N–Si": "1.66 to 1.87"}, "to_the_nearest_other_copy_Å": "2.69 to 3.18", "copies_under_a_slab_atom": 4, "mean_bader_charge_e": -1.76, "work_function_eV": 5.65, "largest_move_of_a_slab_atom_Å": 1.57, "the_last_copy_is_bonded": "N to 2 Ir and 1 Si", "the_last_copy's_wavenumbers_cm-1": "391 450 692", "structure_Å": "N -1.47 4.01 1.24; N 4.30 6.69 0.76; N 0.98 1.57 1.49; N 9.34 4.36 -0.18; N 4.08 2.19 1.22; N 2.22 11.18 0.86; N -0.34 11.30 -0.24; N -3.97 9.30 0.86; N 6.00 4.48 1.25; N 9.02 2.13 1.29; N 7.21 7.18 1.43; N 6.44 9.86 0.43; N 4.83 12.01 -0.14; N 0.40 5.80 0.09; N -2.26 6.92 0.67; N 0.19 8.61 0.64"}}, {"copies": 17, "per_nm²": 10.8, "mean_of_all_copies_eV": {"rev-vdW-DF2": 0.65, "r²SCAN+rVV10": 0.57, "optB88-vdW": 0.62, "RPBE": 1.1}, "in_rev-vdW-DF2": {"copies_by_their_bonds": {"N to 1 Ir and 2 Si": 9, "N to 2 Ir and 2 Si": 4, "N to 2 Ir and 1 Si": 3, "N to 2 Si": 1}, "bonds_to_the_slab_Å": {"N–Ir": "1.95 to 2.42", "N–Si": "1.67 to 1.83"}, "to_the_nearest_other_copy_Å": "2.65 to 2.97", "copies_under_a_slab_atom": 6, "mean_bader_charge_e": -1.72, "work_function_eV": 5.53, "largest_move_of_a_slab_atom_Å": 1.67, "the_last_copy_is_bonded": "N to 2 Ir and 1 Si", "the_last_copy's_wavenumbers_cm-1": "272 408 825", "structure_Å": "N -1.60 3.97 1.29; N 4.21 6.72 0.78; N 1.03 2.34 0.96; N 9.27 4.32 -0.18; N 4.06 2.09 1.18; N 2.38 10.84 1.34; N -0.22 11.24 -0.14; N -3.98 9.24 0.98; N 5.83 4.46 1.25; N 8.77 2.08 1.14; N 7.10 7.19 1.41; N 6.48 9.93 0.39; N 10.04 0.05 -0.14; N 0.32 5.74 0.04; N -2.25 6.90 0.67; N 0.24 8.61 0.58; N 2.60 -0.04 0.23"}}, {"copies": 18, "per_nm²": 11.4, "mean_of_all_copies_eV": {"rev-vdW-DF2": 0.66, "r²SCAN+rVV10": 0.58, "optB88-vdW": 0.63, "RPBE": 1.11}, "in_rev-vdW-DF2": {"copies_by_their_bonds": {"N to 1 Ir and 2 Si": 11, "N to 2 Ir and 1 Si": 4, "N to 2 Ir and 2 Si": 3}, "bonds_to_the_slab_Å": {"N–Ir": "1.92 to 2.39", "N–Si": "1.68 to 1.83"}, "to_the_nearest_other_copy_Å": "2.61 to 2.93", "copies_under_a_slab_atom": 7, "mean_bader_charge_e": -1.7, "work_function_eV": 5.38, "largest_move_of_a_slab_atom_Å": 1.66, "the_last_copy_is_bonded": "N to 2 Ir and 1 Si", "the_last_copy's_wavenumbers_cm-1": "261 620 824", "structure_Å": "N -1.49 3.99 1.27; N 4.20 6.67 0.90; N 1.15 2.14 1.01; N 9.34 4.39 -0.21; N 4.18 1.68 1.43; N 1.76 11.63 1.17; N -0.27 11.21 -0.41; N -3.98 9.17 1.02; N 5.86 4.33 1.28; N 8.91 2.26 1.29; N 7.06 7.11 1.40; N 6.52 9.89 0.39; N 10.07 0.02 -0.02; N 0.41 5.78 0.05; N -2.20 6.89 0.67; N 0.22 8.67 0.60; N -2.91 11.71 0.22; N 3.30 3.92 0.07"}}], "denser_layers": "With 19 copies PET-MAD's relaxations left no such layer: two copies came within bonding distance (23 starts); one of the slab's atoms left its site (9 starts). DFT didn't try that count. So the last row is where the search ended, and a real layer may saturate before or after it.", "unevenness": "In rev-vdW-DF2 these counts lie above patches of a thinner and a denser layer: 4 (0.48 eV a cell), 8 (0.31 eV a cell). Either the copies gather into islands, or the denser layer rebuilds the face, or the cell or the search missed a lower arrangement.", "lower_structures": ["In rev-vdW-DF2, with 16 in the cell, a start in which one of the slab's atoms left its site ended 0.44 eV a cell lower, so that layer is at best metastable.", "In rev-vdW-DF2, with 18 in the cell, a start in which one of the slab's atoms left its site ended 0.32 eV a cell lower, so that layer is at best metastable."], "doubts": ["Some of these results are doubtful; see the notes after them."], "notes_on_the_results": {"doubts": ["With 4, 8, 12, 16, 17, 18 in the cell, atoms of the slab move by up to 1.7 Å, which the listed structures don't show. So those energies include a lifting of atoms or a rebuilding of the face, which wasn't searched for itself. They can lie several eV a cell above the lowest, so no further copy's energy is listed between such a row and the next.", "With 16, 17, 18 in the cell, the slab's top atoms have slid sideways together, by up to 0.5 Å. Whether a thicker slab would do so wasn't tested."]}, "run_times": ["a search for a fragment's layers with the learned potential PET-MAD (116 atoms): 3,662 s on 16 vCPUs (AMD EPYC).", "anneals by molecular dynamics, and relaxations with a learned potential, and not DFT, 7 runs (97 to 114 atoms): 40 to 89 s each on one shared H100.", "relaxations with a learned potential, and not DFT, 7 runs (97 to 114 atoms): 1 to 2 s each on one shared H100.", "rev-vdW-DF2 relaxation of a slab in our DFT code, 29 runs (96 to 114 atoms): 55 to 498 s each on 16 vCPUs (AMD EPYC).", "rev-vdW-DF2 single point on a slab in our DFT code, with a search for lower electronic states, 9 runs (96 to 114 atoms): 24 to 549 s each on 16 vCPUs (AMD EPYC, Intel Xeon).", "r²SCAN+rVV10 single point on a slab in our DFT code, with a search for lower electronic states, 8 runs (96 to 114 atoms): 126 to 313 s each on 16 vCPUs (AMD EPYC).", "optB88-vdW single point on a slab in our DFT code, with a search for lower electronic states, 8 runs (96 to 114 atoms): 24 to 67 s each on 16 vCPUs (AMD EPYC, Intel Xeon).", "RPBE single point on a slab in our DFT code, with a search for lower electronic states, 8 runs (96 to 114 atoms): 22 to 46 s each on 16 vCPUs (AMD EPYC).", "rev-vdW-DF2 force constants of an adsorbate by finite differences in our DFT code, 7 runs (97 to 114 atoms): 145 to 271 s each on 16 vCPUs (AMD EPYC, Intel Xeon)."]}